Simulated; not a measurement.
{"formula": "MnPd8Au2", "space_group": "C2/m", "property": "Mössbauer parameters", "of": {"nucleus": "197Au"}, "method": {"name": "r²SCAN", "program": "dft", "known_error": "Those of linear gold(I) were 11 to 38% too small, and those of square-planar gold(III) up to 1.9 mm/s off, most of all where the measured one is near zero. These runs use the DFT code's usual PAW data, as the ground state did."}, "notes": ["The hyperfine field rests on the calculated magnetic order, leaves out its orbital and dipolar parts, which can be as large, and isn't given as a value. It has hardly been tested at this nucleus, and may be several times off.", "Spin–orbit coupling is left out, which can move the gradients at and beside Au. In our tests it moved some heavy elements' by next to nothing, and Bi's in Bi₂Se₃ by over half.", "The gradients are those of the magnetic state, whose order, uneven filling of the orbitals or slight distortion can give a site a gradient or an asymmetry that the structure's symmetry forbids.", "The remaining notes are on the crystal's structure and ground state.", "r²SCAN can give a metal moments that are too large, or that the real one lacks, and can choose the wrong order."], "structure": {"cell": {"a": 14.225, "b": 3.946, "c": 6.256, "beta": 105.55}, "sites": [["Mn", "2a", 0, 0, 0], ["Pd", "4i", 0.0882, 0, 0.4464], ["Pd", "4i", 0.1787, 0, 0.9097], ["Pd", "4i", 0.3675, 0, 0.8262], ["Pd", "4i", 0.4563, 0, 0.2714], ["Au", "4i", 0.2745, 0, 0.3612]], "relaxed_in": "r²SCAN", "starting_structure": "a guess, made by putting other elements into another crystal's structure, and relaxing or resizing it with learned potentials"}, "values": {"sites": {"Au": {"isomer_shift_mm_per_s": null, "quadrupole_splitting_mm_per_s": 0.09, "Vzz_1e21_V_per_m2": 0.75, "asymmetry": 0.7, "Vzz_axis": "along b", "contact_hyperfine_field_T": null}}}, "ground_state": {"method": "r²SCAN", "program": "dft", "energy_above_hull_meV_per_atom": 2, "magnetic_order": "ferromagnetic"}, "notes_on_the_results": {"notes": ["The parameters are for atoms at rest. Velocities are for the γ ray of 77.3 keV. The splitting has the sign of eQVzz, for the ground level's tabulated quadrupole moment Q of +547 mb (Stone, IAEA, INDC(NDS)-0833, 2021).", "At Au the isomer shift comes out as +0.96 mm/s.", "At Au, a coarser mesh of k-points changes the quadrupole splitting by 0.01 mm/s.", "At Au the calculation gives a contact hyperfine field of −23.0 T, counted as positive along the crystal's net spin moment.", "By Löwdin's projections in the DFT code, Au's d orbitals hold 9.72 electrons, and dxy + dx²−y² − (dxz + dyz)/2 − dz² is −0.01, with z along the axis of Vzz. These counts move charge from anions to cations, so they compare only between sites with like neighbours, and to about 0.03 electron. A positive imbalance makes Vzz more positive, but uneven p orbitals, which aren't counted, often outweigh it.", "The isomer shift is against a source in Pt, from the density at the nucleus by a straight line that is fitted to the measured shifts of 12 sites. It misses those by nearly a fifth of their range, so the shift isn't given as a value."]}, "run_times": {"this_property": ["r²SCAN single point with electric field gradients (11 atoms, 1,250 k-points, spin-polarised): 3.4 min on 16 vCPUs (Intel Xeon).", "r²SCAN single point with electric field gradients on a coarser k-mesh as a check (11 atoms, 600 k-points, spin-polarised): 72 s on 16 vCPUs (Intel Xeon).", "r²SCAN single point (11 atoms, 588 k-points, spin-polarised): 79 s on 16 vCPUs (AMD EPYC).", "Together these used 95 vCPU-minutes."]}}